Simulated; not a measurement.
{"formula": "RaBrF", "space_group": "P4/nmm", "property": "band gap", "method": {"name": "HSE06, without phonons or spin–orbit coupling, but for the values that name the coupling", "program": "dft"}, "notes": ["The change that spin–orbit coupling makes to the gap is from HSE06 made self-consistent with it.", "The remaining notes are on the crystal's structure and ground state.", "Nearly all the compounds of Ra from which the hull is built are copies of like elements' compounds, so a missing competing phase is likelier than usual."], "structure": {"origin_choice": 2, "cell": {"a": 4.645, "c": 7.5}, "sites": [["Ra", "2c", 0.25, 0.25, 0.1925], ["Br", "2c", 0.25, 0.25, 0.6537], ["F", "2a", 0.75, 0.25, 0]], "relaxed_in": "r²SCAN+rVV10", "starting_structure": "a guess, made by putting other elements into another crystal's structure, with its cell estimated from like compounds, by learned potentials and a fit to DFT's volumes"}, "values": {"band_gap_eV": 6.13, "gap_type": "direct", "valence_top_at": "Γ", "conduction_bottom_at": "Γ", "least_direct_gap_eV": 6.13, "band_gap_with_spin_orbit_eV": 5.89, "least_direct_gap_with_spin_orbit_eV": 5.89}, "ground_state": {"method": "r²SCAN+rVV10", "program": "dft", "energy_above_hull_meV_per_atom": 0, "band_gap_eV": 5.55, "band_gap_with_spin_orbit_eV": 5.34, "magnetic_order": "none"}, "notes_on_the_results": {"on_the_method": {"known_error": "In our tests on 19 halides to which it gave over 6 eV, HSE06 was 2 eV narrower than the measured gap on average."}}, "run_times": {"this_property": ["HSE06 single point (6 atoms, 32 k-points): 10 s on 16 vCPUs (Intel Xeon).", "HSE06+SOC single point (6 atoms, 32 k-points): 2.1 min on 16 vCPUs (Intel Xeon).", "Together these used 37 vCPU-minutes."]}}